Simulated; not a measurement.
{"formula": "NiO", "space_group": "Fm-3m", "property": "the optical frequencies, with the atoms that move in each", "method": {"name": "lattice dynamics at Γ, starting from the crystal as relaxed in LAK", "program": "VASP 6.6.1", "run_in": "LAK", "as_run": ["VASP calculated the vibrations at Γ from displacements in LAK, for the relaxed crystal, in its magnetic order and averaged over that order's domains."], "in_general": "The harmonic frequencies at the zone centre of the primitive cell are calculated in the ground state's own method and magnetic order, for a metal or an insulator. They leave out the longitudinal shift, anharmonicity and the rest of the zone, so they can't show that a crystal is stable. Against 15 or more crystals' measurements, r²SCAN's and HSE06's highest frequency was typically 2 or 3% off, more if soft. Our DFT code gives the force constants, or VASP the forces on displaced atoms, from which our own scripts take them. The scripts impose the crystal's symmetry and the acoustic sum rule, and find the modes."}, "notes": ["VASP calculated the vibrations at Γ from displacements in LAK, for the relaxed crystal, in its magnetic order and averaged over that order's domains."], "values": {"lowest_optical_vibration_at_Γ_in_cm⁻¹": 366, "highest_vibration_at_Γ_without_the_longitudinal_shift_in_cm⁻¹": 366}, "structure": {"cell": {"a": 4.224}, "sites": [["Ni", "4a", 0, 0, 0], ["O", "4b", 0.5, 0.5, 0.5]], "relaxed_in": "LAK", "starting_structure": "a measured one from the Crystallography Open Database"}, "notes_on_the_results": {"notes": ["Optical vibrations at Γ in cm⁻¹: 366 (×3). Its kinetic energy is 79% O and 21% Ni. In a polar crystal these are the transverse frequencies.", "Each element's frequency in cm⁻¹, if one of its atoms moved in every primitive cell, all in step, with the other atoms held, as a root mean square over sites and directions: Ni 169 and O 324. That leaves out the forces between an atom and its own copies, the nearest 3.0 Å away, so an atom that moved alone could be far faster. The root mean square of all the frequencies at Γ, with the three acoustic ones as zero, is 259 cm⁻¹."]}, "run_times": {"this_calculation": ["VASP, LAK forces in one displaced cell for Γ phonons, 4 runs (4 atoms, 256 k-points, spin-polarised): 68 s to 2.4 min each on 16 vCPUs, summing to 7.3 min."]}}